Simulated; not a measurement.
{"material": "amorphous SiO₂/largely crystalline HfO₂ with an oxide layer of 50% Nb and 50% Sc, at 10.9×10¹⁴ cations/cm²", "family": "thinner and thicker dipole layers between amorphous silica and largely crystalline hafnia", "design": {"dopant": "Nb", "codopant": "Sc", "share": 50, "cations": 12}, "added_cations_1e14_per_cm2": {"Nb": 5.44, "Sc": 5.44}, "method": "Learned potentials made this structure. NEP89 quenched the two films, and PET-MAD relaxed them, and then, with every mass set to 25 u, melted the middle of the stack at 5000 K, held it at 3200 K for 4.5 ps, cooled it to 1400 K in 9 ps and then to 100 K, and relaxed it. r²SCAN at 500 eV (PAW, Γ point, dipole correction) then relaxed it for up to 12 steps, towards 0.12 eV/Å. Atoms tagged 0 stayed where the potentials put them, and those tagged 2 moved as one body. The undoped stacks' and crystalline oxides' values were calculated beforehand in the DFT code, with the same PAW files. A threshold shift is the vacuum step of a blank, which is the same stack with a layer of HfO₂, less this stack's. The blank's layer has as many cations as this one. What HSE06 adds to the blank is taken from a blank with eight. No cell was tested for whether bonds still join the silica to the hafnia.", "check_against_measurements": "At this dose the method failed its check. With La, Al and Y, mean shifts from the blank were 0.37 V off, where predicting no shift gives 0.29, though the three came out in the measured order. From the stack with no layer, which wasn't the check's zero, they were 0.20 V off. The measured values were interpolated or scaled from other doses, and the other elements and quantities are unchecked at this one. No measured shift was compared for Nb. Measured with Sc alone, in other stacks: −0.05 V for a whole film of its oxide, with fixed charge taken out (Adachi et al., ECS Transactions 11(4), 157, 2007).", "limits": "There is no silicon channel, gate metal or fixed charge, and the layer was put at the interface by hand. The potentials have no explicit long-range electrostatics. PET-MAD's energies favour large dipoles more than r²SCAN's do, so it probably exaggerates differences between layers. The slab's free faces can set its gap. The melt's height is fixed by an assumed volume for each oxide, which the added thickness mostly repeats.", "note": "This is one small glass. Its step scatters from glass to glass by 0.6 to 1.2 V, depending on the layer, so only the mean of many is a prediction. A state's shares are as the DFT code divides it among the atoms, and another division would give other shares.", "zero_of_the_shifts": "The blank only adds HfO₂ to HfO₂, which should shift nothing, yet its vacuum step lies 0.41 ± 0.05 V from that of the stack with no layer, for an unknown cause. So the zero of these shifts is unsure by about that much, and those from the blank were mostly more negative than the measured ones. This layer's mean shift is negative from the blank and positive from the stack with no layer, so the calculation doesn't show which way it moves a threshold.", "threshold_shift_of_all_cells_V": {"mean": -0.199, "standard_error": 0.065, "cells": 128, "mean_from_the_stack_with_no_layer": 0.211}, "r2SCAN": {"vacuum_step_hafnia_less_silica_eV": -0.68, "slab_gap_eV": 2.759, "highest_filled_state_shares": {"O": 0.96, "Si": 0.0, "Hf": 0.04, "Nb": 0.0, "Sc": 0.0}, "lowest_empty_state_shares": {"O": 0.32, "Si": 0.0, "Hf": 0.03, "Nb": 0.57, "Sc": 0.08}, "threshold_shift_V": -1.267, "largest_force_left_eV_per_angstrom": 0.089, "dopants": {"Nb": {"effective_coordination_number": 5.16, "oxygen_bond_angstrom": 1.964, "share_of_its_oxygens_on_Si": 0.08, "share_of_its_oxygens_on_Hf": 0.65}, "Sc": {"effective_coordination_number": 5.38, "oxygen_bond_angstrom": 2.115, "share_of_its_oxygens_on_Si": 0.12, "share_of_its_oxygens_on_Hf": 0.58}}, "Si_O_Si_bridges": 46, "oxygens_on_one_Si": 4, "O_O_bonds": 0}, "structure_from_the_learned_potentials": {"cell_angstrom": [10.5, 10.5, 30.0], "elements": "O O O O O Si O Si O O O O Si O Si O Si O Si O O O O Si O Si Si Si O Si O O O Si O Si Si O Si Si O O Si O O Si O Si O O O O O O O Si Si O O O O Si O O O O O O Si O O Si O O O O Hf O Hf Hf Hf Hf O O O O O O O Hf O O O O O O Hf O Hf Hf O O O O O O Hf O O O O Hf O Hf O O O Hf O Hf O O O O Hf O O O O O Hf Hf Hf O O Hf Hf O O Hf O Hf Hf Hf Nb O O O Nb O Sc O O O Nb O O O Nb Sc O Sc O O O O O Sc O Sc O O O Nb Nb O O O O Sc", "tags": "111010001010100110011111111010010001111111010010001100111010000001000010112111222221212221211121221211112122112121212222221122122212111112112112111111111111111111111111111111111111", "positions_angstrom": [[4.265, 1.557, 10.435], [2.536, 7.724, 9.726], [5.637, 5.942, 11.104], [7.817, 4.798, 7.794], [10.453, 4.164, 11.932], [1.522, 1.25, 6.043], [5.402, 3.393, 7.537], [4.64, 0.647, 6.174], [4.097, 9.243, 18.719], [2.52, 8.545, 5.223], [3.994, 4.621, 9.568], [1.077, 5.396, 6.524], [4.5, 0.404, 9.298], [9.558, 6.74, 7.755], [8.636, 4.002, 6.638], [9.598, 0.947, 9.312], [2.94, 7.627, 11.302], [3.071, 0.876, 5.929], [10.462, 2.067, 8.396], [4.3, 8.408, 11.643], [1.842, 8.343, 12.247], [7.541, 6.743, 9.49], [1.976, 0.127, 15.27], [9.65, 5.468, 11.426], [0.089, 1.532, 11.689], [0.211, 8.374, 12.303], [5.678, 9.183, 11.39], [1.106, 8.886, 5.94], [8.089, 5.696, 11.888], [4.436, 5.568, 5.542], [0.708, 10.421, 5.48], [0.625, 2.985, 9.57], [4.964, 9.688, 5.54], [10.241, 6.297, 6.336], [1.336, 2.779, 5.437], [7.304, 0.464, 12.99], [4.324, 5.043, 11.088], [6.961, 1.848, 13.824], [3.764, 2.314, 11.833], [9.624, 0.494, 10.911], [3.141, 6.031, 11.677], [9.6, 5.207, 9.828], [2.011, 4.146, 6.07], [10.135, 9.473, 11.229], [1.316, 8.785, 7.567], [4.153, 4.334, 8.022], [2.273, 2.924, 11.595], [5.995, 3.208, 6.013], [0.04, 7.7, 5.558], [4.352, 5.691, 7.163], [10.337, 6.87, 11.813], [8.168, 0.636, 11.634], [7.597, 3.036, 5.907], [9.241, 5.176, 5.668], [3.038, 10.197, 9.145], [0.736, 2.929, 11.184], [7.062, 6.628, 11.027], [9.753, 3.099, 7.379], [6.927, 8.148, 11.56], [5.626, 4.54, 5.148], [3.855, 8.33, 7.462], [4.02, 8.399, 5.832], [4.667, 7.1, 5.096], [5.421, 1.825, 5.408], [1.115, 1.322, 7.588], [5.605, 9.878, 9.929], [2.792, 3.655, 7.423], [5.012, 0.698, 7.758], [2.661, 8.774, 8.484], [3.067, 4.83, 5.028], [4.628, 3.705, 11.914], [8.626, 5.834, 8.724], [5.784, 0.468, 21.406], [3.054, 5.311, 16.719], [2.274, 2.06, 24.971], [5.28, 0.958, 19.004], [2.319, 3.545, 17.989], [1.101, 5.199, 18.514], [7.524, 8.457, 24.544], [2.272, 5.871, 23.449], [0.523, 8.458, 24.546], [0.524, 3.207, 24.546], [7.524, 6.984, 23.156], [7.638, 9.864, 19.653], [0.523, 9.709, 22.962], [0.24, 9.833, 19.473], [0.524, 1.736, 23.156], [5.774, 7.312, 24.97], [0.524, 4.459, 22.963], [4.085, 9.971, 20.655], [9.271, 9.751, 24.917], [9.289, 8.383, 21.537], [9.328, 3.84, 19.576], [2.732, 8.377, 20.958], [9.272, 2.06, 24.97], [2.221, 0.438, 21.163], [4.024, 8.457, 24.547], [7.522, 1.735, 23.156], [4.003, 7.454, 17.344], [5.772, 5.871, 23.448], [7.436, 10.198, 16.764], [4.115, 3.624, 18.656], [2.299, 5.751, 21.357], [7.11, 4.646, 18.542], [2.273, 7.311, 24.972], [9.326, 1.155, 21.164], [5.772, 0.622, 23.446], [9.273, 7.31, 24.971], [5.781, 5.762, 21.351], [1.938, 1.509, 18.289], [4.021, 4.457, 22.965], [0.674, 8.73, 21.044], [7.523, 9.708, 22.96], [0.577, 5.029, 20.594], [4.021, 9.707, 22.963], [1.967, 7.967, 17.344], [2.271, 9.752, 24.92], [2.272, 0.622, 23.447], [0.523, 6.985, 23.157], [9.273, 0.622, 23.445], [5.773, 2.061, 24.971], [5.772, 4.503, 24.922], [6.076, 8.158, 17.743], [9.241, 5.522, 21.397], [7.523, 3.207, 24.546], [4.023, 1.735, 23.157], [10.32, 9.743, 16.454], [4.023, 6.984, 23.16], [7.521, 4.458, 22.963], [2.27, 4.502, 24.923], [7.458, 4.885, 20.639], [9.273, 5.872, 23.447], [7.411, 1.267, 20.524], [1.428, 3.251, 20.101], [6.552, 3.069, 20.393], [0.32, 6.985, 17.945], [4.016, 6.758, 20.854], [9.272, 4.5, 24.92], [8.94, 7.976, 17.709], [0.771, 1.373, 19.998], [5.774, 9.753, 24.919], [5.851, 2.915, 18.242], [7.448, 8.403, 21.008], [4.023, 3.207, 24.547], [10.259, 5.027, 15.461], [0.394, 7.063, 19.939], [4.394, 9.691, 16.211], [7.95, 10.183, 14.276], [7.332, 6.621, 17.676], [7.204, 3.363, 16.381], [3.66, 1.176, 15.173], [3.977, 6.461, 18.966], [8.783, 4.751, 14.504], [3.832, 1.556, 13.237], [8.965, 3.31, 17.864], [7.685, 1.867, 18.451], [5.734, 5.926, 16.783], [10.015, 1.564, 18.277], [5.516, 10.113, 17.603], [0.836, 1.294, 16.522], [5.914, 10.278, 12.548], [9.14, 10.082, 18.17], [9.181, 1.7, 15.887], [5.531, 1.482, 16.518], [0.174, 3.496, 16.683], [7.548, 6.834, 19.676], [2.622, 2.598, 16.11], [6.713, 5.117, 15.171], [0.116, 6.88, 15.776], [1.428, 8.757, 15.42], [1.382, 4.838, 14.405], [7.669, 6.969, 15.658], [4.849, 4.952, 14.395], [7.434, 1.387, 15.639], [3.139, 5.49, 14.917], [9.148, 5.36, 17.273], [5.356, 8.368, 21.014], [3.141, 7.339, 15.039], [10.338, 8.646, 13.86], [8.838, 8.644, 15.432]]}, "structure_after_r2SCAN": {"cell_angstrom": [10.5, 10.5, 30.0], "elements": "O O O O O Si O Si O O O O Si O Si O Si O Si O O O O Si O Si Si Si O Si O O O Si O Si Si O Si Si O O Si O O Si O Si O O O O O O O Si Si O O O O Si O O O O O O Si O O Si O O O O Hf O Hf Hf Hf Hf O O O O O O O Hf O O O O O O Hf O Hf Hf O O O O O O Hf O O O O Hf O Hf O O O Hf O Hf O O O O Hf O O O O O Hf Hf Hf O O Hf Hf O O Hf O Hf Hf Hf Nb O O O Nb O Sc O O O Nb O O O Nb Sc O Sc O O O O O Sc O Sc O O O Nb Nb O O O O Sc", "tags": "111010001010100110011111111010010001111111010010001100111010000001000010112111222221212221211121221211112122112121212222221122122212111112112112111111111111111111111111111111111111", "positions_angstrom": [[4.274, 1.642, 10.296], [2.575, 7.704, 9.708], [5.634, 5.987, 10.931], [7.817, 4.798, 7.794], [10.428, 4.119, 11.908], [1.522, 1.25, 6.043], [5.402, 3.393, 7.537], [4.64, 0.647, 6.174], [4.399, 9.47, 18.391], [2.52, 8.545, 5.223], [3.916, 4.653, 9.549], [1.077, 5.396, 6.524], [4.495, 0.407, 9.272], [9.558, 6.74, 7.755], [8.636, 4.002, 6.638], [9.591, 0.93, 9.214], [2.975, 7.659, 11.28], [3.071, 0.876, 5.929], [10.462, 2.067, 8.396], [4.3, 8.469, 11.661], [1.831, 8.362, 12.168], [7.588, 6.809, 9.467], [2.22, 0.28, 15.009], [9.614, 5.437, 11.442], [0.081, 1.471, 11.616], [0.199, 8.387, 12.156], [5.687, 9.221, 11.386], [1.106, 8.886, 5.94], [8.038, 5.707, 11.871], [4.436, 5.568, 5.542], [0.708, 10.421, 5.48], [0.618, 2.984, 9.559], [4.964, 9.688, 5.54], [10.241, 6.297, 6.336], [1.336, 2.779, 5.437], [7.344, 0.602, 12.795], [4.336, 5.084, 11.038], [7.099, 2.044, 13.531], [3.783, 2.347, 11.708], [9.626, 0.457, 10.785], [3.2, 6.08, 11.709], [9.55, 5.17, 9.842], [2.011, 4.146, 6.07], [10.128, 9.423, 11.027], [1.316, 8.785, 7.567], [4.153, 4.334, 8.022], [2.262, 2.9, 11.567], [5.995, 3.208, 6.013], [0.04, 7.7, 5.558], [4.352, 5.691, 7.163], [10.318, 6.85, 11.784], [8.137, 0.632, 11.394], [7.597, 3.036, 5.907], [9.241, 5.176, 5.668], [3.031, 10.193, 9.153], [0.724, 2.895, 11.167], [7.06, 6.666, 10.978], [9.753, 3.099, 7.379], [6.912, 8.163, 11.556], [5.626, 4.54, 5.148], [3.855, 8.33, 7.462], [4.02, 8.399, 5.832], [4.667, 7.1, 5.096], [5.421, 1.825, 5.408], [1.115, 1.322, 7.588], [5.591, 9.884, 9.913], [2.792, 3.655, 7.423], [5.012, 0.698, 7.758], [2.661, 8.774, 8.484], [3.067, 4.83, 5.028], [4.628, 3.738, 11.834], [8.626, 5.834, 8.724], [6.059, 0.716, 21.042], [3.36, 5.502, 16.317], [2.549, 2.323, 24.593], [5.562, 1.203, 18.678], [2.574, 3.769, 17.632], [1.378, 5.455, 18.127], [7.798, 8.72, 24.166], [2.547, 6.134, 23.071], [0.798, 8.721, 24.169], [0.798, 3.47, 24.168], [7.799, 7.247, 22.778], [7.89, 10.111, 19.305], [0.798, 9.972, 22.584], [0.523, 10.065, 19.152], [0.799, 1.999, 22.778], [6.049, 7.575, 24.592], [0.799, 4.722, 22.586], [4.357, 10.218, 20.322], [9.546, 10.014, 24.539], [9.558, 8.597, 21.199], [9.575, 4.038, 19.226], [3.003, 8.619, 20.607], [9.547, 2.323, 24.592], [2.514, 0.709, 20.807], [4.299, 8.72, 24.169], [7.797, 1.998, 22.778], [4.311, 7.683, 16.961], [6.047, 6.134, 23.07], [7.728, 10.441, 16.484], [4.361, 3.854, 18.308], [2.573, 5.996, 20.978], [7.357, 4.899, 18.199], [2.548, 7.574, 24.594], [9.589, 1.388, 20.803], [6.047, 0.885, 23.068], [9.548, 7.573, 24.594], [6.056, 6.017, 20.976], [2.194, 1.716, 17.962], [4.296, 4.72, 22.587], [0.945, 8.948, 20.707], [7.798, 9.971, 22.582], [0.86, 5.278, 20.231], [4.296, 9.97, 22.585], [2.277, 8.202, 16.988], [2.546, 10.015, 24.542], [2.547, 0.885, 23.069], [0.798, 7.248, 22.779], [9.548, 0.885, 23.067], [6.048, 2.324, 24.593], [6.047, 4.766, 24.544], [6.378, 8.376, 17.403], [9.522, 5.76, 21.018], [7.798, 3.47, 24.169], [4.298, 1.998, 22.779], [10.576, 9.942, 16.175], [4.298, 7.246, 22.782], [7.796, 4.721, 22.585], [2.545, 4.765, 24.545], [7.726, 5.132, 20.297], [9.548, 6.134, 23.069], [7.671, 1.524, 20.165], [1.689, 3.5, 19.712], [6.81, 3.319, 20.032], [0.628, 7.249, 17.605], [4.29, 7.0, 20.476], [9.547, 4.763, 24.542], [9.202, 8.177, 17.374], [1.044, 1.615, 19.66], [6.048, 10.016, 24.541], [6.101, 3.175, 17.913], [7.715, 8.654, 20.668], [4.298, 3.469, 24.17], [10.591, 5.217, 15.146], [0.675, 7.297, 19.593], [4.706, 9.882, 15.904], [8.086, 10.401, 14.052], [7.6, 6.823, 17.36], [7.455, 3.598, 16.04], [3.921, 1.283, 14.973], [4.254, 6.706, 18.587], [9.113, 4.958, 14.185], [3.966, 1.52, 13.033], [9.223, 3.538, 17.514], [7.932, 2.116, 18.086], [6.008, 6.145, 16.422], [10.265, 1.771, 17.954], [5.81, 10.339, 17.317], [1.087, 1.491, 16.206], [5.957, 10.34, 12.502], [9.429, 10.317, 17.874], [9.437, 1.932, 15.549], [5.796, 1.696, 16.223], [0.463, 3.697, 16.377], [7.824, 7.075, 19.34], [2.876, 2.759, 15.801], [7.02, 5.376, 14.8], [0.46, 7.053, 15.483], [1.644, 8.935, 15.083], [1.677, 5.026, 14.074], [7.945, 7.174, 15.324], [5.17, 5.256, 13.999], [7.682, 1.629, 15.349], [3.44, 5.74, 14.523], [9.393, 5.554, 16.917], [5.628, 8.606, 20.667], [3.425, 7.58, 14.679], [10.365, 8.815, 13.661], [8.995, 8.894, 15.223]]}, "run_times": ["melt and quench of 2 cells with the learned potential PET-MAD, 64 runs (180 atoms): 2,268 to 5,567 s each on 4 vCPUs (AMD EPYC, Intel Xeon).", "r²SCAN relaxation, 128 runs (180 atoms): 93 to 1,139 s each on 16 vCPUs (AMD EPYC, Intel Xeon).", "HSE06 single point, 4 runs (180 atoms): 490 to 1,133 s each on 16 vCPUs (AMD EPYC, Intel Xeon)."]}